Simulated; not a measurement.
{"formula": "BaSrHf2O6", "space_group": "I-42m", "property": "refractive index and optical absorption", "method": {"name": "r²SCAN by independent particles, moved to HSE06's gap, without excitons, local fields, phonons or spin–orbit coupling", "program": "dft", "known_error": "In our tests on 54 crystals with direct gaps over 1.2 eV, it missed the refractive index measured below the gap by 3% on average, while Abbe numbers were about a quarter too high, and absorption near the edge was often only half the measured."}, "notes": ["The remaining notes are on the crystal's structure and ground state.", "The gap in r²SCAN is typically 20 to 30% too narrow, by our tests."], "caution": "Some of these results are doubtful; see the notes after them.", "structure": {"cell": {"a": 5.824, "c": 8.34}, "sites": [["Ba", "2a", 0, 0, 0], ["Sr", "2b", 0, 0, 0.5], ["Hf", "4d", 0, 0.5, 0.25], ["O", "4c", 0, 0.5, 0], ["O", "8i", 0.212, 0.212, 0.2595]], "relaxed_in": "r²SCAN", "starting_structure": "a calculated one from the Alexandria database"}, "values": {"refractive_index_at_long_wavelengths": 1.99, "electronic_permittivity": 3.95, "refractive_index_at_589_nm": 2.02, "refractive_index_at_589_nm_by_polarisation": {"across c": 2.02, "along c": 2.03}, "birefringence_at_long_wavelengths": 0.013, "birefringence_at_589_nm": 0.014, "abbe_number": 43, "onset_of_direct_absorption_at_1_per_μm_eV": 5.66, "onset_above_band_gap_eV": 0.16, "onset_of_direct_absorption_at_10_per_μm_eV": 6.15, "direct_absorption_at_589_nm_per_μm": 0, "efficiency_of_an_ideal_solar_cell_0.5_μm_thick_by_direct_absorption_percent": 0.0}, "ground_state": {"method": "r²SCAN", "program": "dft", "energy_above_hull_meV_per_atom": 14, "magnetic_order": "none"}, "notes_on_the_results": {"notes": ["Every transition is moved up by 1.01 eV, which makes the least direct gap 5.51 eV, as in HSE06. That is also its band gap, to within 0.02 eV.", "The transition across r²SCAN's least direct gap, at Γ, is weak: its Kane energy 2|p|²/m is 0.05 eV, as a mean over polarisations (0.00 across c and 0.14 along c). Several states lie at each end, and the Kane energy is summed over those at one end. The first transition at that point whose mean Kane energy is 1 eV or more lies 0.12 eV higher.", "The polarisations' onsets lie close together: their spread, from where one reaches 1 per μm to where all do, is 0.01 eV.", "Up to 13 eV, the mean ε₂, smoothed, has peaks of 7.8 at 8.4 eV, 4.3 at 10.0 eV and 4.6 at 12.2 eV.", "Spin–orbit coupling, which is left out, narrows the least direct gap by 0.07 eV, and may move the onsets by as much.", "The onsets share the error of HSE06's gap. In our tests on crystals other than halides to which it gave 4 to 6 eV, HSE06 missed 14 measured band gaps by 0.4 eV on average, nearly always too narrow, and 28 edges of absorption by as much, either way."]}, "run_times": {"this_property": ["HSE06 single point with band energies (10 atoms, 75 k-points, bands at 6 k-points): 29 s on 16 vCPUs (AMD EPYC).", "r²SCAN single point with independent-particle optics, 2 runs (10 atoms, 5×5×5 k-mesh): 19 s (1 k-point for the optics, 38 empty bands) and 3.4 min (51 empty bands) on 4 vCPUs (AMD EPYC).", "Together these used 23 vCPU-minutes."]}}